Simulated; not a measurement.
{"formula": "Y4ZnS3", "space_group": "I4/mmm", "property": "electron–phonon coupling and superconductivity", "method": {"name": "Harmonic phonons and their coupling to the electrons by linear response in r²SCAN, without spin–orbit coupling, and then the isotropic Eliashberg equations, with an assumed μ* of 0.13, the conventional value (arXiv:cond-mat/9604124), which we take at the phonons' root mean square energy", "program": "dft", "known_error": "In our tests on 39 superconductors it gave 0.3 to 5.5 times the measured transition temperature, and typically 1.3 times, on 20 its λ was typically 1.5 times the value inferred from experiment, and a few metals that hardly superconduct, or don't, got transitions of up to 12 K."}, "notes": ["The mesh of phonons stands for a supercell 11 Å wide. The electrons' smearing of 0.4 eV, with which the phonons were calculated, can hide a weak charge-density wave. For the sums over the Fermi surface, the phonons and their coupling were interpolated onto a much denser mesh.", "A transition temperature of zero means that none was found down to 0.1 K."], "structure": {"cell": {"a": 5.617, "c": 11.207}, "sites": [["Y", "4c", 0, 0.5, 0], ["Y", "4e", 0, 0, 0.2531], ["Zn", "2a", 0, 0, 0], ["S", "2b", 0, 0, 0.5], ["S", "4d", 0, 0.5, 0.25]], "relaxed_in": "r²SCAN", "starting_structure": "a calculated one from the Alexandria database"}, "values": {"electron_phonon_coupling_lambda": 0.18, "lambda_by_the_element_that_moves": {"Y": 0.11, "Zn": 0.02, "S": 0.05}, "three_lowest_branches_share_of_lambda_percent": 14, "most_strongly_coupled_share_of_the_zone_that_gives_half_of_lambda_percent": 33, "superconducting_temperature_K": 0.0, "superconducting_temperature_at_other_mu_star_K": {"0.10": 0, "0.16": 0}, "superconducting_temperature_anisotropic_K": 0.0, "sommerfeld_coefficient_with_phonon_enhancement_mJ_per_K2_per_mol_of_formula_units": 6.6, "states_of_both_spins_at_fermi_level_per_eV_per_atom": 0.29, "plasma_energy_eV": 2.5, "root_mean_square_fermi_speed_1e6_m_per_s": 0.43, "coupling_weighted_logarithmic_mean_phonon_energy_meV": 19, "coupling_weighted_root_mean_square_phonon_energy_meV": 22, "lambda_times_mean_square_phonon_energy_meV2": 90, "phonon_energy_below_which_half_of_lambda_lies_meV": 18, "highest_phonon_energy_meV": 35}, "ground_state": {"method": "r²SCAN", "program": "dft", "energy_above_hull_meV_per_atom": 11, "magnetic_order": "none"}, "notes_on_the_results": {"notes": ["With an eighth of the points on the mesh for the Fermi surface, λ comes out 3% lower. The density of states on the mesh for the Fermi surface is 4% below the converged one, so λ is probably about as much too low. The figure that is given for the states at the Fermi level is the converged one, and not the mesh's. There were 2 runs, in which the phonons' mesh, the k-points and the Fermi surface's mesh stood for supercells of the following widths. At 11, 34 and 90 Å, the Fermi surface wasn't well resolved, and λ was 0.18. The run at 11, 34 and 134 Å gave this result. The phonons' own mesh wasn't refined. The phonons were calculated directly at none of the wavevectors that would double the primitive cell, so an instability there could be missed."]}, "run_times": {"this_property": ["r²SCAN single point, 2 runs (8 atoms): 4 s (75 k-points) and 7 s (600 k-points) on 4 vCPUs.", "r²SCAN relaxation (8 atoms, 245 k-points, 2 steps): 12 s on 4 vCPUs (Intel Xeon Platinum 8488C).", "r²SCAN DFPT electron–phonon coupling with its ground state, Boltzmann resistivity and Eliashberg equations, 2 runs (8 atoms, 243 k-points, 9-point q-mesh): 46 min (4,608-point fine k- and q-mesh) and 46 min (15,552-point fine k- and q-mesh) on 60 vCPUs (Intel Xeon).", "Together these used 92 vCPU-hours."]}}